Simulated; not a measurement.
{"formula": "C12H26Br2CaN6O8", "space_group": "P-1", "property": "Bader charges", "method": {"name": "r²SCAN+rVV10, with Bader's analysis of the density", "program": "our DFT code", "known_error": "In our tests on over 100 crystals, our DFT code's and VASP's mean charges of an element differed by 0.01 e in the median, and by about 0.3 e at most, in perchlorates, where our DFT code's match a calculation with all the electrons."}, "notes": ["Sites are numbered by element in the order of the structure's list, and are given only where an element's atoms differ by 0.05 e or more.", "A Bader charge is not an oxidation state: in a salt it's usually smaller, and in an alloy it also counts how the atoms share the space.", "Our own script averages the atoms' charges, and gives any maximum of the density on a bond between two like atoms of a non-metal or metalloid to those atoms.", "The remaining notes are on the crystal's structure and ground state.", "The gap in r²SCAN+rVV10 is typically 20 to 30% too narrow, by our tests."], "values": {"mean_charges_e": {"Ca": 1.68, "C": 0.67, "O": -1.28, "N": -1.28, "H": 0.37, "Br": -0.74}, "charges_of_unlike_sites_e": {"C1": 1.06, "C2": 0.39, "C3": 0.44, "C4": 1.77, "C5": 0.02, "C6": 0.31, "O1": -1.28, "O2": -1.3, "O3": -1.23, "O4": -1.31, "N1": -1.35, "N2": -1.3, "N3": -1.18, "H1": 0.52, "H2": 0.63, "H3": 0.52, "H4": 0.49, "H5": 0.46, "H6": 0.6, "H7": 0.13, "H8": 0.12, "H9": 0.08, "H10": 0.63, "H11": 0.59, "H12": 0.03, "H13": 0.05}, "mean_basin_volumes_Å3": {"Ca": 12.0, "C": 8.0, "O": 17.9, "N": 14.9, "H": 4.0, "Br": 42.5}}, "structure": {"cell": {"a": 4.792, "b": 9.822, "c": 11.774, "alpha": 94.81, "beta": 97.2, "gamma": 101.99}, "sites": [["Ca", "1a", 0, 0, 0], ["C", "2i", 0.1214, 0.3221, 0.4648], ["C", "2i", 0.1635, 0.7241, 0.7012], ["C", "2i", 0.2793, 0.8083, 0.6242], ["C", "2i", 0.4384, 0.0579, 0.8152], ["C", "2i", 0.4479, 0.0825, 0.356], ["C", "2i", 0.4794, 0.9371, 0.306], ["O", "2i", 0.2067, 0.2346, 0.0687], ["O", "2i", 0.1732, 0.0282, 0.8223], ["O", "2i", 0.2382, 0.6215, 0.9613], ["O", "2i", 0.3633, 0.9218, 0.1016], ["N", "2i", 0.0897, 0.3571, 0.3564], ["N", "2i", 0.0981, 0.7784, 0.5203], ["N", "2i", 0.1989, 0.8372, 0.3004], ["H", "2i", 0.0388, 0.8756, 0.2538], ["H", "2i", 0.079, 0.2999, 0.0601], ["H", "2i", 0.1508, 0.8202, 0.3847], ["H", "2i", 0.2309, 0.4287, 0.3213], ["H", "2i", 0.2096, 0.7422, 0.2595], ["H", "2i", 0.2941, 0.6065, 0.0415], ["H", "2i", 0.2381, 0.7161, 0.7899], ["H", "2i", 0.3006, 0.3713, 0.5305], ["H", "2i", 0.2855, 0.1149, 0.2969], ["H", "2i", 0.3977, 0.284, 0.0564], ["H", "2i", 0.2471, 0.536, 0.9146], ["H", "2i", 0.3612, 0.0706, 0.4372], ["H", "2i", 0.3582, 0.0999, 0.6386], ["Br", "2i", 0.4581, 0.4089, 0.7783]], "relaxed_in": "r²SCAN+rVV10", "starting_structure": "a measured one from the Crystallography Open Database"}, "ground_state": {"method": "r²SCAN+rVV10", "program": "our DFT code", "energy_above_hull_meV_per_atom": 115, "magnetic_order": "none"}, "run_times": {"this_property": ["Our DFT code, r²SCAN+rVV10 single point with Bader charges (55 atoms, 84 k-points): 32 s on 16 vCPUs (AMD EPYC)."]}}